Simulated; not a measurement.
{"formula": "C", "crystal": "diamond", "space_group": "Fd-3m", "property": "how much a point defect lowers the lattice thermal conductivity", "of": {"defect": "Al between the atoms", "charge": 2, "unpaired_electrons": 1, "masses_amu": {"Al": 27.0}, "1e20_per_cm3_as_percent_of_the_atoms": 0.056}, "series": ["Defects between the atoms in diamond, at a charge of +2, as scatterers of heat", "Al between the atoms in diamond, at each charge, as a scatterer of heat", "Al between the atoms in different crystals, at a charge of +2, as a scatterer of heat"], "method": {"programs": "VASP 6.6.1 for the forces, phono3py 4.13 for three-phonon scattering and the Boltzmann equation, FourPhonon 1.3 for four-phonon scattering, and our own scripts for the sum over the three lowest branches, isotope scattering (by Tamura's formula), relaxations, force constants and T-matrix", "steps": ["The defect's spin and starting structure were taken from a separate search of ours in VASP, among several structures.", "It was relaxed in r²SCAN in supercells of 64 and 216 sites, and from r²SCAN's structure in HSE06 and in PBEsol in 64, each at that method's own lattice constants, in a uniform background charge, with its spin held. Since one k-point can distort a defect in the small supercell, r²SCAN relaxed it there with 4 symmetric ones, and the force that one alone then leaves was taken out of the other two methods' relaxations. Its distances and stretching constants are given for the large supercell in r²SCAN, and for the small one in the other two. ", "In each of those, force constants were calculated for the guest and its first neighbours, and for any far-moved or spin-bearing atoms and their neighbours, by moves of ±0.02 Å, with symmetry used for equivalent atoms. HSE06 and PBEsol take the change from the small supercell to the large one from r²SCAN. Further out, to about 7 Å, the change in the force constants comes from the defect's strain and the pure crystal's third-order constants.", "Each phonon's rate of scattering is the T-matrix's, which holds to all orders for one defect in an endless crystal (after Mingo and others, 2010). It's averaged over the defect's orientations, multiplied by the concentration, and added to the phonon's other rates. A rate that is given for a frequency is a weighted mean over the phonons within about 12% of it, each scaled to it as the fourth power (or within about 20% and as the square, for the pure crystal's). So near a sharp resonance it can be far from the rate at that very frequency. Mass and bonds interfere, so their separate parts don't add up to the whole. A resonance here is a frequency at which one scattering channel's phase shift rises through an odd multiple of π/2, where that channel scatters as strongly as it can. It may be sharp or very broad, and is counted only if the shift goes on by at least 0.1π before it falls back. The shifts are found with the crystal's spectrum smoothed over about 0.2% of its highest frequency, so a resonance that needs a sharper feature of that spectrum, such as a flat band's edge, isn't counted. In 200 tests on coarser grids of frequencies and wavevectors, 96% gave the same result within 3%. In the others the lowest resonance moved by up to 60%, or was found on only one grid.", "The pure crystal was relaxed in each method, at 0 K and with no thermal expansion. HSE06's was relaxed in r²SCAN with the hybrid's change in the forces and stress added, as found in a supercell of 64 atoms.", "Its harmonic force constants come from moving each atom by ±0.02 Å, in r²SCAN in a supercell of 216 atoms. HSE06's and PBEsol's are those, plus the method's own difference from r²SCAN in 64 atoms. Each supercell has one k-point, away from Γ, and a cutoff of 420 eV.", "Its third- and fourth-order constants were fitted to the forces in small, randomly shaken supercells, in r²SCAN and in PBEsol. HSE06 has no fit of its own. It takes r²SCAN's, with the third order multiplied by 1.06, the ratio of the two methods' cubic forces in one shaken supercell.", "The conductivity is the lattice's alone, with three-phonon, four-phonon and natural isotope scattering, and is a mean over directions unless one is named. Relaxation times were summed over a mesh of 29,791 wavevectors, except in the three lowest branches, which our own script summed over 6,000 distinct ones that crowd towards Γ. There the three- and four-phonon rates are interpolated, with the three-phonon ones near Γ calculated on meshes two and four times as fine. For longer waves than were calculated, both are taken to fall as the square of the frequency. What the full solution of the Boltzmann equation adds to the relaxation times' result was taken from a mesh of 9,261 wavevectors, and the tunnelling between branches was added."], "known_error": "This method missed our pass mark against measurements at 300 K. For 11 impurities that give few free carriers, r²SCAN's added thermal resistivity is typically off by a factor of 1.6, either way, where the mark was 1.5. The worst three are off by 2.5 to 3, and the conductivity itself typically by 22%. Of 21 pairs of their samples that differ clearly, 15 are in the right order. A twelfth impurity gave no result. No interstitial is in that check. It's much worse for dopants that give free carriers. For five in Si, 3C-SiC and GaN, the measured added resistivity is typically four times r²SCAN's, and can be far more, probably because the carriers' own scattering is left out. So these values aren't those of a crystal with that many free carriers. The change in the force constants is cut off beyond the nearest atoms, in every method alike. Against r²SCAN's own forces for a frozen sound wave, on ten dopants, that put the bonds' part of the scattering off by about 10% in the middle of the acoustic band, and by a typical factor of 1.5 (2.7 at worst) at the lowest frequencies tested, either way. Against published calculations of 12 defects, r²SCAN's added resistivity is within 40% for nine. For three shallow dopants it's about two to four times smaller than theirs, which we haven't explained."}, "results": {"r²SCAN": {"mean_conductivity_at_300_K_without_free_carriers_W_per_m_K": {"pure": 2250, "1e17 per cm³": 2230, "1e18 per cm³": 2060, "1e19 per cm³": 1300, "1e20 per cm³": 496, "1e21 per cm³": 183}, "defects_per_cm3_that_lower_it_by": {"a tenth": 1.2e+18, "half": 1.5e+19}, "with_1e20_defects_per_cm3": {"fall_at_300_K_percent": 78, "added_thermal_resistivity_at_300_K_m_K_per_kW": 1.6, "conductivity_at_300_K_with_part_of_the_scattering_W_per_m_K": {"the change of the bonds alone, as if the guest had no mass": 586}, "other_conductivities_W_per_m_K": {"at 200 K": {"pure": 4770, "with_defects": 1010}, "at 400 K": {"pure": 1540, "with_defects": 386}, "at 600 K": {"pure": 964, "with_defects": 324}, "with boundaries that limit free paths to 20 nm, at 300 K": {"pure": 77.9, "with_defects": 55.3}, "with boundaries that limit free paths to 100 nm, at 300 K": {"pure": 314, "with_defects": 126}, "with boundaries that limit free paths to 1000 nm, at 300 K": {"pure": 1220, "with_defects": 233}}, "below_which_half_of_the_heat_is_carried_by_relaxation_times_at_300_K": {"frequency_THz": {"pure": 14}, "free_path_nm": {"pure": 500}}, "mean_scattering_rates_of_phonons_at_300_K_per_ns": {"4 THz": {"by_the_defects": 1.0, "by_their_bonds_alone": 0.71, "in_the_pure_crystal": 4.3}, "6 THz": {"by_the_defects": 7.5, "by_their_bonds_alone": 4.2, "in_the_pure_crystal": 8.7}, "8 THz": {"by_the_defects": 61, "by_their_bonds_alone": 16, "in_the_pure_crystal": 13}, "12 THz": {"by_the_defects": 270, "by_their_bonds_alone": 120, "in_the_pure_crystal": 19}, "16 THz": {"by_the_defects": 200, "by_their_bonds_alone": 220, "in_the_pure_crystal": 21}, "24 THz": {"by_the_defects": 200, "by_their_bonds_alone": 220, "in_the_pure_crystal": 40}}}, "lowest_resonance": {"frequency_THz": 9.5}, "the_guest's_neighbours": [{"to": "1 C", "distance_Å": 1.7, "stretching_constant_eV_per_Å2": 31.9}, {"to": "1 C", "distance_Å": 1.74, "stretching_constant_eV_per_Å2": 30.3}, {"to": "1 C", "distance_Å": 1.79, "stretching_constant_eV_per_Å2": 21.0}, {"to": "2 C", "distance_Å": 1.79, "stretching_constant_eV_per_Å2": 22.5}, {"to": "2 C", "distance_Å": 1.92, "stretching_constant_eV_per_Å2": 13.0}, {"to": "2 C", "distance_Å": 1.94, "stretching_constant_eV_per_Å2": 11.7}], "principal_stiffnesses_against_moving_that_atom_alone_eV_per_Å2": {"Al": [36.4, 46.1, 69.5]}}, "HSE06": {"mean_conductivity_at_300_K_without_free_carriers_W_per_m_K": {"pure": 2510, "1e17 per cm³": 2490, "1e18 per cm³": 2310, "1e19 per cm³": 1490, "1e20 per cm³": 587, "1e21 per cm³": 216}, "defects_per_cm3_that_lower_it_by": {"a tenth": 1.2e+18, "half": 1.6e+19}, "with_1e20_defects_per_cm3": {"fall_at_300_K_percent": 77, "added_thermal_resistivity_at_300_K_m_K_per_kW": 1.3, "conductivity_at_300_K_with_part_of_the_scattering_W_per_m_K": {"the change of the bonds alone, as if the guest had no mass": 715}, "other_conductivities_W_per_m_K": {"at 200 K": {"pure": 5440, "with_defects": 1190}, "at 400 K": {"pure": 1700, "with_defects": 447}, "at 600 K": {"pure": 1060, "with_defects": 370}, "with boundaries that limit free paths to 20 nm, at 300 K": {"pure": 79.3, "with_defects": 57.5}, "with boundaries that limit free paths to 100 nm, at 300 K": {"pure": 323, "with_defects": 136}, "with boundaries that limit free paths to 1000 nm, at 300 K": {"pure": 1300, "with_defects": 260}}, "below_which_half_of_the_heat_is_carried_by_relaxation_times_at_300_K": {"frequency_THz": {"pure": 14}, "free_path_nm": {"pure": 580}}, "mean_scattering_rates_of_phonons_at_300_K_per_ns": {"4 THz": {"by_the_defects": 0.79, "by_their_bonds_alone": 0.5, "in_the_pure_crystal": 3.3}, "6 THz": {"by_the_defects": 5.5, "by_their_bonds_alone": 2.9, "in_the_pure_crystal": 6.9}, "8 THz": {"by_the_defects": 39, "by_their_bonds_alone": 11, "in_the_pure_crystal": 11}, "12 THz": {"by_the_defects": 250, "by_their_bonds_alone": 78, "in_the_pure_crystal": 17}, "16 THz": {"by_the_defects": 180, "by_their_bonds_alone": 190, "in_the_pure_crystal": 19}, "24 THz": {"by_the_defects": 190, "by_their_bonds_alone": 220, "in_the_pure_crystal": 38}}}, "lowest_resonance": {"frequency_THz": 10}, "the_guest's_neighbours": [{"to": "1 C", "distance_Å": 1.69, "stretching_constant_eV_per_Å2": 34.4}, {"to": "1 C", "distance_Å": 1.72, "stretching_constant_eV_per_Å2": 31.8}, {"to": "2 C", "distance_Å": 1.78, "stretching_constant_eV_per_Å2": 23.5}, {"to": "1 C", "distance_Å": 1.78, "stretching_constant_eV_per_Å2": 22.1}, {"to": "2 C", "distance_Å": 1.9, "stretching_constant_eV_per_Å2": 14.2}, {"to": "2 C", "distance_Å": 1.92, "stretching_constant_eV_per_Å2": 12.8}], "principal_stiffnesses_against_moving_that_atom_alone_eV_per_Å2": {"Al": [37.2, 47.3, 72.1]}}, "PBEsol": {"mean_conductivity_at_300_K_without_free_carriers_W_per_m_K": {"pure": 2220, "1e17 per cm³": 2200, "1e18 per cm³": 2040, "1e19 per cm³": 1300, "1e20 per cm³": 492, "1e21 per cm³": 177}, "defects_per_cm3_that_lower_it_by": {"a tenth": 1.2e+18, "half": 1.5e+19}, "with_1e20_defects_per_cm3": {"fall_at_300_K_percent": 78, "added_thermal_resistivity_at_300_K_m_K_per_kW": 1.6, "conductivity_at_300_K_with_part_of_the_scattering_W_per_m_K": {"the change of the bonds alone, as if the guest had no mass": 579}, "other_conductivities_W_per_m_K": {"at 200 K": {"pure": 4770, "with_defects": 985}, "at 400 K": {"pure": 1510, "with_defects": 386}, "at 600 K": {"pure": 934, "with_defects": 324}, "with boundaries that limit free paths to 20 nm, at 300 K": {"pure": 79.5, "with_defects": 56.6}, "with boundaries that limit free paths to 100 nm, at 300 K": {"pure": 319, "with_defects": 129}, "with boundaries that limit free paths to 1000 nm, at 300 K": {"pure": 1210, "with_defects": 233}}, "below_which_half_of_the_heat_is_carried_by_relaxation_times_at_300_K": {"frequency_THz": {"pure": 14}, "free_path_nm": {"pure": 490}}, "mean_scattering_rates_of_phonons_at_300_K_per_ns": {"4 THz": {"by_the_defects": 1.2, "by_their_bonds_alone": 0.81, "in_the_pure_crystal": 4.1}, "6 THz": {"by_the_defects": 9.1, "by_their_bonds_alone": 4.8, "in_the_pure_crystal": 8.2}, "8 THz": {"by_the_defects": 95, "by_their_bonds_alone": 19, "in_the_pure_crystal": 13}, "12 THz": {"by_the_defects": 230, "by_their_bonds_alone": 140, "in_the_pure_crystal": 19}, "16 THz": {"by_the_defects": 190, "by_their_bonds_alone": 220, "in_the_pure_crystal": 22}, "24 THz": {"by_the_defects": 190, "by_their_bonds_alone": 220, "in_the_pure_crystal": 42}}}, "lowest_resonance": {"frequency_THz": 9.1}, "the_guest's_neighbours": [{"to": "1 C", "distance_Å": 1.7, "stretching_constant_eV_per_Å2": 33.0}, {"to": "1 C", "distance_Å": 1.73, "stretching_constant_eV_per_Å2": 30.6}, {"to": "2 C", "distance_Å": 1.79, "stretching_constant_eV_per_Å2": 22.8}, {"to": "1 C", "distance_Å": 1.79, "stretching_constant_eV_per_Å2": 20.9}, {"to": "2 C", "distance_Å": 1.91, "stretching_constant_eV_per_Å2": 13.5}, {"to": "2 C", "distance_Å": 1.93, "stretching_constant_eV_per_Å2": 12.4}], "principal_stiffnesses_against_moving_that_atom_alone_eV_per_Å2": {"Al": [35.5, 44.9, 68.9]}}}, "agreement": "At 300 K, 1e20 of these defects per cm³ lower the mean conductivity by 78% in r²SCAN, 77% in HSE06 and 78% in PBEsol. So the methods roughly agree on the added resistivity, whose largest value is 1.21 times the smallest. The lowest resonance is at 9.5 THz in r²SCAN, 10 THz in HSE06 and 9.1 THz in PBEsol.", "structure": {"host": {"cell_in_Å": {"r²SCAN": {"a": 3.561}, "HSE06": {"a": 3.543}, "PBEsol": {"a": 3.555}}, "sites_in_r²SCAN": [["C", "8a", 0.125, 0.125, 0.125]], "origin_choice": 2, "starting_structure": "a measured one from the Crystallography Open Database"}, "the_guest's_place_in_r²SCAN_as_fractions_of_the_cell": [0.866, 0.439, 0.884], "nearby_atoms_in_r²SCAN_in_Å_from_the_guest_with_x_along_a_and_y_in_the_plane_of_a_and_b": [["Al", 0.0, 0.0, 0.0], ["C", -1.14, 0.54, 1.14], ["C", 1.09, 0.81, -1.08], ["C", 0.96, -1.2, 0.92], ["C", -0.92, -1.2, -0.96], ["C", 0.2, 1.77, -0.2], ["C", -0.04, -0.26, 1.91], ["C", -1.91, -0.26, 0.04], ["C", 1.93, -0.21, -0.06], ["C", 0.06, -0.21, -1.93], ["C", 0.03, -2.09, -0.03]]}, "notes": {"on all the methods": ["These values are for this defect alone, spread at random, with no clusters or precipitates. The higher concentrations may be far more than the crystal can dissolve.", "A charged defect comes with free carriers or with other defects that balance its charge, and their own scattering is left out, as is any heat that carriers conduct. For a shallow dopant, the free carriers can scatter more than the dopant does.", "Scattering by the defect's spin, or by its hopping between equivalent distortions, is left out.", "Spin–orbit coupling is left out.", "In r²SCAN, the added resistivity at 1e20 per cm³ changes by 0.95% without the finest mesh of wavevectors, by relaxation times.", "In the small supercell, one k-point leaves a force of up to 0.30 eV/Å in r²SCAN on the structure that was relaxed with several. So the defect feels its periodic images strongly there, and the other methods' differences from r²SCAN are less sure.", "The pure crystal's own force constants and scattering rates were calculated once beforehand, in 65 core-hours, which the runs below leave out.", "VASP prints its BRMIX warning once in a charged cell's first, rough run, since that starts from neutral atoms' density. That one is harmless."]}, "run_times": ["r²SCAN relaxation in VASP, 2 runs (65 to 217 atoms): 228 to 647 s each on 32 vCPUs (Intel Xeon).", "r²SCAN relaxation in VASP (65 atoms): 56 s on 16 vCPUs (Intel Xeon).", "r²SCAN force constants in VASP (65 atoms): 2,315 s on 16 vCPUs (AMD EPYC).", "the change in the force constants, and the supercell's stability, 4 runs: 1 to 2 s each on 4 vCPUs (AMD EPYC, Intel Xeon).", "r²SCAN force constants in VASP, 10 runs (217 atoms): 772 to 1,268 s each on 32 vCPUs (AMD EPYC, Intel Xeon).", "the T-matrix, and the Boltzmann equation in phono3py, 3 runs: 305 to 446 s each on 16 vCPUs (AMD EPYC, Intel Xeon).", "the scattering's phase shifts, for any resonances, 3 runs: 63 to 87 s each on 16 vCPUs (AMD EPYC).", "HSE06 relaxation in VASP (65 atoms): 309 s on 16 vCPUs (Intel Xeon).", "HSE06 single point, with the orbitals' phases, in VASP (65 atoms): 148 s on 16 vCPUs (AMD EPYC).", "HSE06 force constants in VASP, 2 runs (65 atoms): 2,296 to 2,772 s each on 16 vCPUs (AMD EPYC).", "PBEsol relaxation in VASP (65 atoms): 44 s on 16 vCPUs (AMD EPYC).", "PBEsol force constants in VASP (65 atoms): 618 s on 16 vCPUs (Intel Xeon)."]}